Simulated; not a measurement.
{"formula": "CaZn2", "space_group": "Imma", "property": "the elastic constants, and the bulk, shear and Young's moduli", "method": {"name": "small strains, starting from the crystal as relaxed in PBE", "program": "our DFT code", "run_in": "PBE", "as_run": ["Our DFT code strained the relaxed crystal, in PBE."], "in_general": "The cell is strained slightly along each independent direction, its atoms are relaxed, and the elastic constants are read from the stresses, in the ground state's own method and magnetic order. The moduli are Hill's means for a dense polycrystal at 0 K. They say how a perfect crystal gives at first, and nothing of when it yields or breaks. Our DFT code, VASP or ABINIT gives the forces and stresses, and our own scripts fit the constants to them. Outside our DFT code they also relax the atoms, and they correct VASP's stress for its cutoff."}, "notes": ["Our DFT code strained the relaxed crystal, in PBE."], "structure": {"cell": {"a": 4.587, "b": 7.368, "c": 7.568}, "sites": [["Ca", "4e", 0, 0.25, 0.0493], ["Zn", "8h", 0, 0.0604, 0.6643]], "relaxed_in": "PBE", "starting_structure": "a calculated one from the Materials Project"}, "values": {"bulk_modulus_in_GPa": 44, "shear_modulus_in_GPa": 24, "Young's_modulus_in_GPa": 60}, "notes_on_the_results": {"notes": ["Elastic constants in GPa (atoms relaxed under strains of about 2%, x along a and y in the plane of a and b): C₁₁ = 99.8, C₁₂ = 14.1, C₁₃ = 33.3, C₂₂ = 79.8, C₂₃ = 29.6, C₃₃ = 67.2, C₄₄ = 21.9, C₅₅ = 29.2, C₆₆ = 15.9.", "A polycrystal, by Hill's mean: bulk modulus 44.3 GPa, shear modulus 23.6 GPa, Young's modulus 60.1 GPa, Poisson's ratio 0.27."]}, "run_times": {"this_calculation": ["Our DFT code, PBE relaxation in a fixed cell for the elastic constants, 6 runs (6 atoms, 15×15×15 k-mesh): from 34 s to 2.6 min (both of those: 4 steps) on 16 vCPUs, summing to 7.5 min."]}}